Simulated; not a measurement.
{"formula": "WP4O12", "space_group": "C2/c", "property": "orbital make-up of the electronic states", "method": {"name": "r²SCAN+U (U = 3 eV on W), with Löwdin's projections of the states", "program": "our DFT code", "known_error": "In our tests on eleven compounds of Cr to Ni, VASP's U, which acts on other orbitals than our DFT code's, gave the d states 1 to 9 points more of the valence edge, in one made the lowest empty state another band's, and moved the d states' centre up by up to 0.4 eV and the anion's p down by up to 0.6 in the five where those were compared, while another choice of orbitals often changes a share by 10 to 60% of itself."}, "notes": ["Our DFT code projects the states on free atoms' orbitals, made orthogonal by Löwdin's method, and our own script averages over energy, so counts and shares are approximate.", "A shell's centre is the mean energy of the middle 80% of its filled states, over all its element's atoms, and its marks are the means around their 10% and 90% points. Its count includes its share of the bonds, so a formally empty shell has one too.", "Energies are from the valence-band top, and states are counted down to −12 eV. A shell may have gaps between its marks, so its centre is a mean and needn't be a level. Weight in a distant band can pull a mark far out, and the centre too.", "The U lowers the filled states of the shell that it acts on and raises the empty ones, so these figures depend on its size.", "The shares of the highest filled and the lowest empty state are means over any states that are degenerate with them. Those within 0.3 eV can differ, since a flatter band nearby can outweigh that state.", "The rest of the states lies in shells that aren't named, such as most elements' outer s, or in no orbital, as between the atoms. Most metals' empty p shells aren't projected on, so their neighbours' counts and shares take in part of that weight.", "These states are calculated without spin–orbit coupling, which would split W 5d.", "The remaining notes are on the crystal's structure and ground state.", "The gap in r²SCAN+U may be too narrow, but a U on Mo or W can also open a gap in a crystal that is really a metal.", "The magnetic orders were compared without spin–orbit coupling, which is strong on W, and can change which is lowest.", "r²SCAN+U can choose the wrong magnetic order, or give one to a crystal that really has none."], "caution": "Some of these results are doubtful; see the notes after them.", "structure": {"cell": {"a": 14.895, "b": 7.362, "c": 9.437, "beta": 116.02}, "sites": [["W", "4e", 0, 0.1697, 0.25], ["P", "8f", 0.1253, 0.1505, 0.6582], ["P", "8f", 0.1651, 0.4573, 0.2103], ["O", "8f", 0.0483, 0.1739, 0.4927], ["O", "8f", 0.0976, 0.0274, 0.7608], ["O", "8f", 0.1007, 0.3539, 0.2705], ["O", "8f", 0.1523, 0.3354, 0.7497], ["O", "8f", 0.1563, 0.4263, 0.0526], ["O", "8f", 0.2234, 0.0793, 0.6525]], "relaxed_in": "r²SCAN+U (U = 3 eV on W)", "starting_structure": "a calculated one from the Alexandria database"}, "values": {"filled_shells": {"W 5d": {"electrons_per_atom": 3.5, "centre_eV": -3.94, "lower_mark_eV": -8.5, "upper_mark_eV": 0.0}, "P 3p": {"electrons_per_atom": 1.0, "centre_eV": -6.96, "lower_mark_eV": -10.3, "upper_mark_eV": -2.9}, "O 2p": {"electrons_per_atom": 4.8, "centre_eV": -4.54, "lower_mark_eV": -8.4, "upper_mark_eV": -1.9}}, "shares_within_0.3_eV_of_the_valence_band_top_percent": {"W 5d": 55, "O 2p": 39, "P 3p": 2, "the rest": 4}, "shares_within_0.3_eV_of_the_conduction_band_bottom_percent": {"W 5d": 73, "O 2p": 19, "P 3p": 4, "the rest": 4}, "shares_of_the_highest_filled_state_percent": {"W 5d": 54, "O 2p": 40, "P 3p": 2, "the rest": 3}, "shares_of_the_lowest_empty_state_percent": {"W 5d": 74, "O 2p": 17, "P 3p": 4, "the rest": 5}}, "ground_state": {"method": "r²SCAN+U", "program": "our DFT code", "energy_above_hull_meV_per_atom": 10, "magnetic_order": "antiferromagnetic"}, "notes_on_the_results": {"notes": ["What a shell has below the lowest energy that is counted, as in the 2s bands of N, O and F, is left out, so its count can be short. That limit may run through a band here, so the marks and centres of P 3p may depend on it.", "The remaining notes are on the crystal's structure and ground state.", "The electrons with a U may settle in several states, and this is the lowest that a search found in this cell."]}, "run_times": {"this_property": ["Our DFT code, r²SCAN+U single point with density of states (34 atoms, 48 k-points, 567-point k-mesh for the density of states, spin-polarised): 6.3 min on 16 vCPUs (AMD EPYC)."]}}